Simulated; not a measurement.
{"material": "ErS on diamond(111)", "family": "contacts to diamond", "design": {"semiconductor": "diamond", "face": "(111)", "contact": "ErS", "termination": null}, "name": "ErS on diamond(111)", "semiconductor": "diamond", "semiconductor_face": "(111)", "contact": "ErS", "contact_structure": "relaxed from COD 1527342", "contact_space_group": "Fm-3m", "spin": "none, so any magnetic order is left out", "terminating_element": null, "segregated_element": null, "method": "Periodic cells of alternating semiconductor and contact, each with two interfaces and its own orientation of the contact, which takes the strain. The learned potential PET-MAD chose each cell's endings and arrangement. Our DFT code then relaxed all but the semiconductor's middle in r²SCAN (PAW, 480 eV). A barrier joins r²SCAN's Fermi level to the bulk's HSE06 band edges through the electrostatic potential in that middle, with spin–orbit coupling in the valence edge. It and the interface energy are means of the cell's two interfaces. The interface energy is against the bulk semiconductor and the strained contact, whose strain energy is the learned potential's, at the chemical potentials given, which are in the middle of any range that is left free, and against the pure element for any added atoms. That with no reservoir has each cell at the potentials that favour it least, of those that the two crystals allow. A relaxation has settled once its forces are under 0.12 eV/Å and the next step promises under 0.03 eV, or once they are under 0.35 eV/Å and two steps have gained under 0.03 eV.", "check_against_measurements": {"summary": "This method failed its comparison with measurements on such contacts. Against published hole barriers of 38 contacts on bare or terminated diamond, it was 0.62 eV off (root mean square), and 0.31 eV too high on average. The difference between two contacts or terminations was 0.66 eV off, which ties with the 0.67 eV of predicting none. Compounds and interface energies are unchecked. That comparison came before terminated faces were made to keep their order, and a rerun of most of those cases was no better. The calculated gap is 5.30 eV, against a measured 5.47 (as quoted by Baumann and Nemanich, Journal of Applied Physics 83, 2072, 1998). So these values are this method's, and aren't known to be a real contact's.", "properties": {}}, "known_limit": "Where our DFT code holds a lanthanide's 4f shell in the core, it uses pslibrary's PAW files with an added f projector. That projector was set by agreement with VASP, so a repeat in VASP isn't wholly independent.", "notes": ["the 4f electrons of Er are held in the core, as for a trivalent atom", "every interface is clean and at 0 K; the search lets the outer 3 to 4 Å of each crystal mix, which for a reactive metal can take up most or all of the contact, as that may be only 11 Å thick", "the search is short and can miss the lowest arrangement, and the barriers have no image lowering or band bending", "the k-mesh is shifted to leave out the zone's centre, so states at a band's very edge aren't sampled; a negative barrier means that the Fermi level lies in the band, and its size is rough", "VASP supplied the band edges' small steps from the k-mesh to the true extrema, and the spin–orbit shift", "the learned potential was given Y in place of Er"], "caution": "Some of these results are doubtful; see the notes after them.", "electron_barrier_eV": 4.43, "hole_barrier_eV": 0.87, "hse06_band_gap_eV": 5.3, "interface_energy_J_per_m2": 3.24, "interface_energy_with_no_reservoir_J_per_m2": 4.65, "values_are": "means over the cells", "cells_without_a_result": 0, "barrier_standard_error_eV": 0.08, "barrier_standard_error_is": "from the 0.14 eV by which such a contact's cells usually scatter", "chemical_potentials_against_the_elements_eV": {"C": 0.0, "Er": -2.24, "S": -2.24}, "cells": [{"contact_face": "(111)", "contact_strains_percent": [-1.8, -1.8], "area_angstrom2": 49.4, "formula": "C180Er20S16", "electron_barrier_eV": 4.37, "hole_barrier_eV": 0.92, "interface_energy_J_per_m2": 3.09, "k_mesh": [4, 4, 1], "largest_force_eV_per_angstrom": 0.15, "relaxation_settled": false, "thickest_mixed_layer_angstrom": 0.0, "contact_atoms": 36, "contact_atoms_over_3.6_angstrom_from_the_semiconductors": 28, "structure_from_the_learned_potential": {"lattice_angstrom": [[7.553, 0.0, 0.0], [-3.777, 6.541, 0.0], [-1.92, 0.338, 36.487]], "species": ["S", "S", "S", "S", "Er", "Er", "Er", "Er", "C", "C", "C", "C", "C", "C", "C", "C", "C", "C", "C", "C", "C", "C", "C", "C", "C", "C", "C", "C", "C", "C", "C", "C", "C", "C", "C", "C", "C", "C", "C", "C", "C", "C", "C", "C", "C", "C", "C", "C", "C", "C", "C", "C", "C", "C", "C", "C", "C", "C", "C", "C", "C", "C", "C", "C", "C", "C", "C", "C", "C", "C", "C", "C", "C", "C", "C", "C", "C", "C", "C", "C", "C", "C", "C", "C", "C", "C", "C", "C", "C", "C", "C", "C", "C", "C", "C", "C", "C", "C", "C", "C", "C", "C", "C", "C", "C", "C", "C", "C", "C", "C", "C", "C", "C", "C", "C", "C", "C", "C", "C", "C", "C", "C", "C", "C", "C", "C", "C", "C", "C", "C", "C", "C", "C", "C", "C", "C", "C", "C", "C", "C", "C", "C", "C", "C", "C", "C", "C", "C", "C", "C", "C", "C", "C", "C", "C", "C", "C", "C", "C", "C", "C", "C", "C", "C", "C", "C", "C", "C", "C", "C", "C", "C", "C", "C", "C", "C", "C", "C", "C", "C", "C", "C", "C", "C", "C", "C", "C", "C", "Er", "Er", "Er", "Er", "S", "S", "S", "S", "Er", "Er", "Er", "Er", "S", "S", "S", "S", "Er", "Er", "Er", "Er", "S", "S", "S", "S", "Er", "Er", "Er", "Er"], "cartesian_positions_angstrom": [[4.388, 3.995, -14.295], [2.521, 0.76, -14.298], [0.656, 3.996, -14.297], [6.299, 0.737, -14.159], [2.523, 2.913, -12.537], [-2.998, 6.101, -12.483], [0.483, 6.1, -12.482], [-1.253, 3.088, -12.478], [3.798, 2.172, -10.578], [1.24, 2.167, -10.579], [2.52, 4.381, -10.577], [-1.259, 6.536, -10.569], [-0.007, 4.367, -10.573], [-2.514, 4.363, -10.567], [6.296, 2.146, -10.457], [7.524, 0.014, -10.454], [5.06, 0.014, -10.454], [2.517, 2.904, -10.069], [5.041, 2.9, -10.06], [0.001, 2.904, -10.062], [3.771, 5.09, -10.058], [3.782, 0.731, -10.062], [-1.26, 5.089, -10.057], [1.252, 0.727, -10.06], [1.264, 5.087, -10.06], [6.292, 0.724, -9.991], [2.52, 2.906, -8.484], [-1.261, 5.088, -8.482], [5.028, 2.913, -8.476], [0.01, 2.914, -8.476], [3.779, 5.081, -8.472], [3.767, 0.732, -8.478], [1.26, 5.084, -8.476], [1.264, 0.731, -8.474], [6.297, 0.726, -8.442], [-2.516, 5.814, -7.97], [3.777, 3.634, -7.968], [-0.0, 5.816, -7.978], [1.263, 3.638, -7.973], [-1.26, 3.634, -7.978], [5.03, 1.455, -7.965], [2.518, 1.452, -7.97], [2.519, 5.81, -7.96], [0.002, 1.458, -7.958], [-2.516, 5.813, -6.422], [3.769, 3.633, -6.419], [5.034, 1.456, -6.42], [-0.006, 5.81, -6.425], [-1.258, 3.638, -6.43], [1.26, 3.63, -6.422], [2.514, 1.459, -6.422], [2.518, 5.813, -6.418], [0.001, 1.459, -6.414], [0.0, 4.358, -5.915], [5.032, 4.357, -5.912], [6.29, 2.188, -5.914], [5.029, -0.002, -5.915], [0.003, -0.001, -5.908], [2.516, 0.004, -5.914], [2.513, 4.361, -5.905], [3.774, 2.179, -5.907], [1.259, 2.181, -5.902], [-1.262, 2.182, -4.375], [-0.0, 4.362, -4.372], [1.254, 6.542, -4.373], [-3.778, 6.543, -4.37], [5.032, 4.36, -4.368], [2.516, 4.359, -4.367], [1.257, 2.182, -4.367], [2.515, -0.001, -4.372], [3.773, 2.181, -4.368], [5.033, 2.906, -3.857], [3.774, 5.09, -3.856], [6.291, 0.728, -3.857], [-0.004, 2.906, -3.856], [-1.262, 5.086, -3.857], [1.257, 0.728, -3.855], [2.515, 2.905, -3.853], [1.257, 5.09, -3.856], [3.772, 0.727, -3.856], [5.036, 2.907, -2.313], [3.777, 5.088, -2.313], [6.294, 0.727, -2.313], [0.0, 2.907, -2.313], [-1.259, 5.088, -2.313], [1.259, 0.727, -2.313], [2.518, 2.907, -2.313], [1.259, 5.088, -2.313], [3.777, 0.727, -2.313], [-1.259, 3.634, -1.799], [-2.518, 5.814, -1.799], [0.0, 1.454, -1.799], [1.259, 3.634, -1.799], [0.0, 5.814, -1.799], [2.518, 1.454, -1.799], [3.777, 3.634, -1.799], [2.518, 5.814, -1.799], [5.036, 1.454, -1.799], [-1.259, 3.634, -0.257], [-2.518, 5.814, -0.257], [0.0, 1.454, -0.257], [1.259, 3.634, -0.257], [0.0, 5.814, -0.257], [2.518, 1.454, -0.257], [3.777, 3.634, -0.257], [2.518, 5.814, -0.257], [5.036, 1.454, -0.257], [0.0, 4.361, 0.257], [-1.259, 6.541, 0.257], [1.259, 2.18, 0.257], [2.518, 4.361, 0.257], [1.259, 6.541, 0.257], [3.777, 2.18, 0.257], [5.036, 4.361, 0.257], [0.0, 0.0, 0.257], [-1.259, 2.18, 0.257], [0.0, 4.361, 1.799], [-1.259, 6.541, 1.799], [1.259, 2.18, 1.799], [2.518, 4.361, 1.799], [1.259, 6.541, 1.799], [3.777, 2.18, 1.799], [5.036, 4.361, 1.799], [0.0, 0.0, 1.799], [-1.259, 2.18, 1.799], [1.259, 5.088, 2.313], [3.777, 0.727, 2.313], [2.518, 2.907, 2.313], [3.777, 5.088, 2.313], [6.294, 0.727, 2.313], [5.036, 2.907, 2.313], [-1.259, 5.088, 2.313], [1.259, 0.727, 2.313], [0.0, 2.907, 2.313], [1.258, 5.086, 3.858], [3.775, 0.73, 3.857], [2.52, 2.908, 3.86], [3.776, 5.089, 3.854], [6.299, 0.73, 3.853], [5.037, 2.909, 3.855], [-1.258, 5.085, 3.857], [1.258, 0.731, 3.857], [-0.002, 2.912, 3.857], [2.517, 1.452, 4.375], [1.256, 3.632, 4.363], [-1.261, 3.631, 4.371], [-0.002, 1.458, 4.368], [3.782, 3.635, 4.369], [0.001, 5.818, 4.371], [2.516, 5.822, 4.369], [5.04, 1.453, 4.368], [-2.517, 5.816, 4.37], [1.25, 3.634, 5.901], [3.782, 3.636, 5.905], [2.522, 1.453, 5.917], [2.518, 5.817, 5.907], [0.002, 5.814, 5.917], [0.004, 1.458, 5.913], [5.034, 1.454, 5.917], [-2.516, 5.82, 5.917], [-1.26, 3.633, 5.913], [2.517, 4.359, 6.389], [5.035, 0.006, 6.422], [1.257, 2.176, 6.419], [5.047, 4.362, 6.42], [3.781, 2.181, 6.421], [3.776, 6.552, 6.417], [-0.014, 4.359, 6.422], [-1.255, 6.543, 6.432], [6.298, 2.182, 6.43], [2.518, 4.367, 7.938], [-1.262, 6.544, 8.004], [1.266, 2.189, 8.006], [1.262, 6.535, 8.009], [5.034, 4.363, 8.006], [3.778, 2.19, 8.007], [3.772, 6.547, 8.004], [0.002, 4.36, 8.009], [6.293, 2.184, 8.019], [3.752, 5.079, 8.394], [1.285, 5.067, 8.408], [2.521, 2.945, 8.404], [-1.261, 5.099, 8.514], [3.77, 0.725, 8.512], [1.264, 0.724, 8.516], [5.014, 2.924, 8.523], [6.29, 0.703, 8.525], [0.022, 2.918, 8.527], [0.456, 5.523, 10.432], [2.489, 2.008, 10.434], [-3.04, 5.522, 10.449], [6.267, 2.173, 10.49], [2.488, 4.35, 12.117], [4.396, 1.092, 12.244], [-1.287, 4.328, 12.246], [0.581, 1.095, 12.246], [-1.29, 6.527, 13.917], [0.617, 3.268, 13.911], [2.49, 6.508, 13.911], [4.36, 3.27, 13.911], [0.601, 5.44, 15.551], [2.489, 2.169, 15.551], [4.377, 5.439, 15.552], [6.266, 2.169, 15.538], [0.601, 1.076, 17.219], [-1.287, 4.347, 17.219], [4.378, 1.076, 17.219], [2.49, 4.347, 17.22], [-1.286, 6.528, 18.888], [0.601, 3.257, 18.903], [2.49, 6.529, 18.889], [4.379, 3.257, 18.889], [6.248, 2.154, 20.529], [4.378, 5.434, 20.522], [2.508, 2.154, 20.528], [0.602, 5.457, 20.528]]}, "structure_relaxed_in_r2scan": {"lattice_angstrom": [[7.553, 0.0, 0.0], [-3.777, 6.541, 0.0], [-1.864, 0.334, 36.033]], "species": ["S", "S", "S", "S", "Er", "Er", "Er", "Er", "C", "C", "C", "C", "C", "C", "C", "C", "C", "C", "C", "C", "C", "C", "C", "C", "C", "C", "C", "C", "C", "C", "C", "C", "C", "C", "C", "C", "C", "C", "C", "C", "C", "C", "C", "C", "C", "C", "C", "C", "C", "C", "C", "C", "C", "C", "C", "C", "C", "C", "C", "C", "C", "C", "C", "C", "C", "C", "C", "C", "C", "C", "C", "C", "C", "C", "C", "C", "C", "C", "C", "C", "C", "C", "C", "C", "C", "C", "C", "C", "C", "C", "C", "C", "C", "C", "C", "C", "C", "C", "C", "C", "C", "C", "C", "C", "C", "C", "C", "C", "C", "C", "C", "C", "C", "C", "C", "C", "C", "C", "C", "C", "C", "C", "C", "C", "C", "C", "C", "C", "C", "C", "C", "C", "C", "C", "C", "C", "C", "C", "C", "C", "C", "C", "C", "C", "C", "C", "C", "C", "C", "C", "C", "C", "C", "C", "C", "C", "C", "C", "C", "C", "C", "C", "C", "C", "C", "C", "C", "C", "C", "C", "C", "C", "C", "C", "C", "C", "C", "C", "C", "C", "C", "C", "C", "C", "C", "C", "C", "C", "Er", "Er", "Er", "Er", "S", "S", "S", "S", "Er", "Er", "Er", "Er", "S", "S", "S", "S", "Er", "Er", "Er", "Er", "S", "S", "S", "S", "Er", "Er", "Er", "Er"], "cartesian_positions_angstrom": [[4.396, 3.99, -14.274], [2.512, 0.757, -14.25], [0.653, 3.975, -14.272], [6.285, 0.743, -14.068], [2.524, 2.915, -12.472], [-2.937, 6.062, -12.38], [0.43, 6.056, -12.381], [-1.253, 3.156, -12.374], [3.803, 2.166, -10.57], [1.233, 2.165, -10.573], [2.517, 4.396, -10.572], [-1.258, 6.529, -10.553], [-0.011, 4.37, -10.556], [-2.508, 4.369, -10.553], [6.296, 2.144, -10.443], [7.519, 0.02, -10.443], [5.07, 0.02, -10.443], [2.517, 2.91, -10.09], [5.032, 2.903, -10.059], [0.004, 2.904, -10.057], [3.77, 5.09, -10.055], [3.781, 0.732, -10.059], [-1.26, 5.09, -10.035], [1.254, 0.732, -10.059], [1.264, 5.091, -10.054], [6.295, 0.729, -10.01], [2.518, 2.906, -8.497], [-1.26, 5.086, -8.47], [5.032, 2.914, -8.476], [0.002, 2.915, -8.478], [3.781, 5.084, -8.475], [3.769, 0.727, -8.476], [1.252, 5.083, -8.477], [1.262, 0.725, -8.477], [6.295, 0.726, -8.44], [-2.517, 5.815, -7.97], [3.775, 3.635, -7.977], [-0.003, 5.815, -7.972], [1.26, 3.634, -7.979], [-1.259, 3.634, -7.971], [5.031, 1.456, -7.97], [2.514, 1.452, -7.978], [2.516, 5.809, -7.969], [0.003, 1.458, -7.97], [-2.519, 5.814, -6.423], [3.771, 3.632, -6.422], [5.032, 1.455, -6.422], [-0.002, 5.814, -6.425], [-1.26, 3.635, -6.424], [1.262, 3.631, -6.426], [2.517, 1.458, -6.423], [2.518, 5.812, -6.422], [0.001, 1.454, -6.422], [0.001, 4.36, -5.915], [5.033, 4.36, -5.913], [6.293, 2.182, -5.913], [5.033, -0.001, -5.913], [-0.0, -0.0, -5.909], [2.516, 0.002, -5.914], [2.515, 4.362, -5.908], [3.776, 2.181, -5.909], [1.257, 2.181, -5.91], [-1.261, 2.181, -4.369], [0.002, 4.36, -4.371], [1.256, 6.54, -4.369], [-3.775, 6.542, -4.366], [5.034, 4.359, -4.369], [2.519, 4.358, -4.366], [1.258, 2.182, -4.367], [2.516, -0.001, -4.37], [3.774, 2.18, -4.366], [5.034, 2.907, -3.854], [3.776, 5.088, -3.855], [6.293, 0.726, -3.857], [-0.002, 2.907, -3.855], [-1.259, 5.086, -3.856], [1.26, 0.729, -3.855], [2.516, 2.906, -3.852], [1.26, 5.086, -3.855], [3.774, 0.726, -3.855], [5.036, 2.907, -2.313], [3.777, 5.088, -2.313], [6.294, 0.727, -2.313], [0.0, 2.907, -2.313], [-1.259, 5.088, -2.313], [1.259, 0.727, -2.313], [2.518, 2.907, -2.313], [1.259, 5.088, -2.313], [3.777, 0.727, -2.313], [-1.259, 3.634, -1.799], [-2.518, 5.814, -1.799], [0.0, 1.454, -1.799], [1.259, 3.634, -1.799], [0.0, 5.814, -1.799], [2.518, 1.454, -1.799], [3.777, 3.634, -1.799], [2.518, 5.814, -1.799], [5.036, 1.454, -1.799], [-1.259, 3.634, -0.257], [-2.518, 5.814, -0.257], [0.0, 1.454, -0.257], [1.259, 3.634, -0.257], [0.0, 5.814, -0.257], [2.518, 1.454, -0.257], [3.777, 3.634, -0.257], [2.518, 5.814, -0.257], [5.036, 1.454, -0.257], [0.0, 4.361, 0.257], [-1.259, 6.541, 0.257], [1.259, 2.18, 0.257], [2.518, 4.361, 0.257], [1.259, 6.541, 0.257], [3.777, 2.18, 0.257], [5.036, 4.361, 0.257], [0.0, 0.0, 0.257], [-1.259, 2.18, 0.257], [0.0, 4.361, 1.799], [-1.259, 6.541, 1.799], [1.259, 2.18, 1.799], [2.518, 4.361, 1.799], [1.259, 6.541, 1.799], [3.777, 2.18, 1.799], [5.036, 4.361, 1.799], [0.0, 0.0, 1.799], [-1.259, 2.18, 1.799], [1.259, 5.088, 2.313], [3.777, 0.727, 2.313], [2.518, 2.907, 2.313], [3.777, 5.088, 2.313], [6.294, 0.727, 2.313], [5.036, 2.907, 2.313], [-1.259, 5.088, 2.313], [1.259, 0.727, 2.313], [0.0, 2.907, 2.313], [1.26, 5.088, 3.856], [3.778, 0.727, 3.857], [2.517, 2.908, 3.857], [3.778, 5.088, 3.856], [6.294, 0.73, 3.855], [5.038, 2.906, 3.855], [-1.259, 5.088, 3.857], [1.259, 0.727, 3.857], [-0.002, 2.906, 3.855], [2.519, 1.453, 4.368], [1.254, 3.633, 4.367], [-1.259, 3.633, 4.369], [-0.002, 1.455, 4.37], [3.781, 3.632, 4.366], [-0.0, 5.814, 4.368], [2.518, 5.82, 4.366], [5.037, 1.455, 4.369], [-2.517, 5.815, 4.369], [1.255, 3.633, 5.914], [3.779, 3.634, 5.913], [2.517, 1.451, 5.916], [2.517, 5.818, 5.912], [-0.001, 5.817, 5.914], [0.001, 1.454, 5.923], [5.034, 1.453, 5.922], [-2.518, 5.818, 5.916], [-1.261, 3.635, 5.924], [2.517, 4.362, 6.389], [5.032, 0.004, 6.421], [1.258, 2.176, 6.422], [5.039, 4.365, 6.42], [3.776, 2.177, 6.419], [3.778, 6.546, 6.421], [-0.007, 4.364, 6.419], [-1.259, 6.541, 6.415], [6.294, 2.18, 6.441], [2.517, 4.36, 7.958], [-1.257, 6.542, 7.979], [1.259, 2.184, 8.002], [1.263, 6.539, 8.001], [5.031, 4.361, 8.003], [3.781, 2.184, 8.002], [3.774, 6.541, 7.999], [0.001, 4.356, 8.003], [6.294, 2.181, 8.035], [3.741, 5.07, 8.39], [1.29, 5.068, 8.388], [2.52, 2.946, 8.389], [-1.261, 5.104, 8.499], [3.766, 0.72, 8.501], [1.273, 0.718, 8.503], [5.007, 2.927, 8.515], [6.295, 0.692, 8.515], [0.029, 2.922, 8.518], [0.417, 5.568, 10.325], [2.51, 1.933, 10.319], [-2.949, 5.577, 10.327], [6.286, 2.175, 10.416], [2.524, 4.347, 12.015], [4.414, 1.1, 12.221], [-1.257, 4.332, 12.196], [0.603, 1.115, 12.218], [-1.267, 6.504, 13.846], [0.66, 3.312, 13.787], [2.519, 6.475, 13.789], [4.384, 3.313, 13.779], [0.643, 5.445, 15.383], [2.515, 2.18, 15.391], [4.402, 5.441, 15.375], [6.297, 2.17, 15.374], [0.641, 1.02, 17.011], [-1.251, 4.404, 16.967], [4.404, 1.031, 17.01], [2.541, 4.394, 16.969], [-1.234, 6.525, 18.603], [0.648, 3.254, 18.605], [2.525, 6.521, 18.596], [4.429, 3.244, 18.588], [6.284, 2.113, 20.192], [4.434, 5.461, 20.132], [2.56, 2.112, 20.2], [0.649, 5.491, 20.19]]}}, {"contact_face": "(111)", "contact_strains_percent": [-0.0, -0.0], "area_angstrom2": 38.4, "formula": "C154Er15S12", "electron_barrier_eV": 4.47, "hole_barrier_eV": 0.82, "interface_energy_J_per_m2": 3.33, "k_mesh": [6, 6, 1], "largest_force_eV_per_angstrom": 0.2, "relaxation_settled": true, "thickest_mixed_layer_angstrom": 0.0, "contact_atoms": 27, "contact_atoms_over_3.6_angstrom_from_the_semiconductors": 21, "structure_from_the_learned_potential": {"lattice_angstrom": [[-1.259, 6.541, 0.0], [-5.035, -4.361, 0.0], [-0.022, 1.451, 38.304]], "species": ["Er", "Er", "Er", "S", "S", "S", "Er", "Er", "Er", "C", "C", "C", "C", "C", "C", "C", "C", "C", "C", "C", "C", "C", "C", "C", "C", "C", "C", "C", "C", "C", "C", "C", "C", "C", "C", "C", "C", "C", "C", "C", "C", "C", "C", "C", "C", "C", "C", "C", "C", "C", "C", "C", "C", "C", "C", "C", "C", "C", "C", "C", "C", "C", "C", "C", "C", "C", "C", "C", "C", "C", "C", "C", "C", "C", "C", "C", "C", "C", "C", "C", "C", "C", "C", "C", "C", "C", "C", "C", "C", "C", "C", "C", "C", "C", "C", "C", "C", "C", "C", "C", "C", "C", "C", "C", "C", "C", "C", "C", "C", "C", "C", "C", "C", "C", "C", "C", "C", "C", "C", "C", "C", "C", "C", "C", "C", "C", "C", "C", "C", "C", "C", "C", "C", "C", "C", "C", "C", "C", "C", "C", "C", "C", "C", "C", "C", "C", "C", "C", "C", "C", "C", "C", "C", "C", "C", "C", "C", "C", "C", "C", "C", "C", "C", "Er", "Er", "Er", "S", "S", "S", "Er", "Er", "Er", "S", "S", "S", "Er", "Er", "Er", "S", "S", "S"], "cartesian_positions_angstrom": [[-2.908, 2.199, -15.924], [-1.666, 5.788, -15.924], [-4.214, -1.444, -15.924], [-2.513, 0.002, -14.3], [-5.028, 2.908, -14.299], [-1.253, 3.636, -14.178], [-0.807, 1.292, -12.5], [-4.481, 0.834, -12.496], [-3.509, 4.424, -12.494], [-2.516, -0.002, -10.608], [-3.771, 2.198, -10.561], [-6.28, 2.166, -10.564], [-3.798, -2.187, -10.564], [-2.497, 4.354, -10.477], [-5.051, -0.018, -10.483], [-1.266, 2.2, -10.483], [-3.771, 0.72, -10.067], [-1.26, 0.724, -10.066], [-2.518, -1.453, -10.065], [-5.034, 2.907, -10.059], [-1.258, 5.084, -10.035], [-5.039, -1.453, -10.038], [-2.514, 2.906, -10.034], [-3.766, 0.727, -8.48], [-5.034, 2.906, -8.48], [-2.519, -1.449, -8.476], [-1.258, 0.718, -8.475], [-2.523, 2.904, -8.462], [-1.254, 5.091, -8.463], [-5.029, -1.46, -8.466], [-5.029, 1.454, -7.971], [-3.778, 3.633, -7.968], [-5.033, -2.911, -7.967], [-2.517, 1.452, -7.966], [-1.257, 3.631, -7.964], [-3.775, -0.728, -7.967], [-1.254, -0.729, -7.964], [-5.035, 1.453, -6.422], [-3.776, 3.639, -6.422], [-2.516, 1.451, -6.42], [-1.259, 3.635, -6.422], [-5.037, -2.907, -6.418], [-3.772, -0.722, -6.42], [-1.261, -0.724, -6.417], [-2.516, 4.363, -5.909], [-1.262, 2.183, -5.906], [-2.516, 0.002, -5.905], [-3.775, -2.178, -5.906], [-5.034, -0.002, -5.908], [-3.776, 2.182, -5.907], [-6.295, 2.181, -5.903], [-3.777, 2.185, -4.363], [-1.26, 2.184, -4.366], [-2.517, 4.365, -4.368], [-3.777, -2.179, -4.364], [-2.518, 0.002, -4.367], [-5.038, -0.0, -4.368], [-0.002, 0.004, -4.363], [-5.036, -1.453, -3.854], [-1.258, 5.092, -3.854], [-3.78, 0.728, -3.854], [-5.037, 2.909, -3.853], [-1.26, 0.731, -3.852], [-2.519, 2.91, -3.856], [-2.518, -1.452, -3.85], [-5.036, -1.454, -2.313], [-1.259, 5.088, -2.313], [-3.777, 0.727, -2.313], [-5.036, 2.907, -2.313], [-1.259, 0.727, -2.313], [-2.518, 2.907, -2.313], [-2.518, -1.454, -2.313], [-3.777, -0.727, -1.799], [-5.036, 1.454, -1.799], [-2.518, 1.454, -1.799], [-3.777, 3.634, -1.799], [-5.036, -2.907, -1.799], [-1.259, 3.634, -1.799], [-1.259, -0.727, -1.799], [-3.777, -0.727, -0.257], [-5.036, 1.454, -0.257], [-2.518, 1.454, -0.257], [-3.777, 3.634, -0.257], [-5.036, -2.907, -0.257], [-1.259, 3.634, -0.257], [-1.259, -0.727, -0.257], [-2.518, 0.0, 0.257], [-3.777, 2.18, 0.257], [-1.259, 2.18, 0.257], [-2.518, 4.361, 0.257], [-3.777, -2.18, 0.257], [-5.036, 0.0, 0.257], [-1.259, 6.541, 0.257], [-2.518, 0.0, 1.799], [-3.777, 2.18, 1.799], [-1.259, 2.18, 1.799], [-2.518, 4.361, 1.799], [-3.777, -2.18, 1.799], [-5.036, 0.0, 1.799], [-1.259, 6.541, 1.799], [-1.259, 0.727, 2.313], [-2.518, 2.907, 2.313], [-5.036, -1.454, 2.313], [-1.259, 5.088, 2.313], [-2.518, -1.454, 2.313], [-3.777, 0.727, 2.313], [-5.036, 2.907, 2.313], [-1.254, 0.726, 3.854], [-2.518, 2.905, 3.854], [-5.035, -1.456, 3.852], [-1.26, 5.088, 3.854], [-2.514, -1.456, 3.852], [-3.773, 0.722, 3.852], [-5.031, 2.907, 3.853], [-1.26, -0.728, 4.368], [-2.515, 1.451, 4.362], [-3.774, -0.732, 4.368], [-1.258, 3.632, 4.363], [-5.03, -2.908, 4.369], [-3.774, 3.634, 4.37], [-5.032, 1.452, 4.362], [-2.516, 1.456, 5.901], [-3.773, -0.728, 5.909], [-1.254, -0.725, 5.909], [-1.257, 3.634, 5.905], [-3.775, 3.632, 5.909], [-5.033, -2.91, 5.909], [-5.036, 1.453, 5.904], [-1.257, 2.178, 6.418], [-3.774, -2.181, 6.426], [-2.514, 4.358, 6.42], [-1.257, 6.54, 6.426], [-2.516, 0.004, 6.42], [-5.032, 0.002, 6.418], [-3.775, 2.179, 6.42], [-3.779, -2.183, 7.969], [-1.259, 2.177, 7.965], [-6.295, 2.174, 7.97], [-2.517, -0.002, 7.967], [-5.038, 0.002, 7.964], [-2.517, 4.36, 7.967], [-3.78, 2.177, 7.967], [-5.043, -1.448, 8.464], [-2.512, -1.454, 8.464], [-5.038, 2.898, 8.467], [-1.26, 5.084, 8.479], [-2.514, 2.901, 8.474], [-1.264, 0.721, 8.479], [-3.777, 0.73, 8.478], [-5.038, -1.453, 10.031], [-5.043, 2.908, 10.033], [-2.523, -1.456, 10.032], [-1.266, 5.087, 10.053], [-3.778, 0.73, 10.064], [-1.263, 0.731, 10.065], [-2.518, 2.912, 10.062], [-5.023, -2.889, 10.479], [-3.774, -0.749, 10.476], [-3.804, 3.636, 10.479], [-5.057, 1.466, 10.56], [-1.268, -0.746, 10.559], [-1.239, 3.642, 10.565], [-2.521, 1.458, 10.601], [-4.229, 0.158, 12.5], [-0.555, 0.629, 12.5], [-2.792, 3.576, 12.503], [-3.785, -2.18, 14.18], [-1.266, 5.089, 14.295], [-2.528, 1.453, 14.299], [-2.127, -0.746, 15.922], [-0.823, 2.899, 15.922], [-4.63, 2.206, 15.923], [-4.211, 0.011, 17.516], [-2.936, 3.632, 17.516], [-0.438, 0.717, 17.515], [-2.529, 1.452, 19.151], [-1.27, 5.086, 19.163], [-3.788, -2.182, 19.138], [-0.848, 2.894, 20.791], [-4.621, 2.188, 20.792], [-2.124, -0.726, 20.791]]}, "structure_relaxed_in_r2scan": {"lattice_angstrom": [[-1.259, 6.541, 0.0], [-5.035, -4.361, 0.0], [0.037, 1.49, 37.943]], "species": ["Er", "Er", "Er", "S", "S", "S", "Er", "Er", "Er", "C", "C", "C", "C", "C", "C", "C", "C", "C", "C", "C", "C", "C", "C", "C", "C", "C", "C", "C", "C", "C", "C", "C", "C", "C", "C", "C", "C", "C", "C", "C", "C", "C", "C", "C", "C", "C", "C", "C", "C", "C", "C", "C", "C", "C", "C", "C", "C", "C", "C", "C", "C", "C", "C", "C", "C", "C", "C", "C", "C", "C", "C", "C", "C", "C", "C", "C", "C", "C", "C", "C", "C", "C", "C", "C", "C", "C", "C", "C", "C", "C", "C", "C", "C", "C", "C", "C", "C", "C", "C", "C", "C", "C", "C", "C", "C", "C", "C", "C", "C", "C", "C", "C", "C", "C", "C", "C", "C", "C", "C", "C", "C", "C", "C", "C", "C", "C", "C", "C", "C", "C", "C", "C", "C", "C", "C", "C", "C", "C", "C", "C", "C", "C", "C", "C", "C", "C", "C", "C", "C", "C", "C", "C", "C", "C", "C", "C", "C", "C", "C", "C", "C", "C", "C", "Er", "Er", "Er", "S", "S", "S", "Er", "Er", "Er", "S", "S", "S", "Er", "Er", "Er", "S", "S", "S"], "cartesian_positions_angstrom": [[-2.885, 2.185, -15.832], [-1.667, 5.769, -15.827], [-4.32, -1.462, -15.826], [-2.551, -0.04, -14.295], [-5.048, 2.892, -14.301], [-1.28, 3.639, -14.121], [-0.803, 1.216, -12.413], [-4.456, 0.881, -12.413], [-3.577, 4.399, -12.416], [-2.518, -0.0, -10.582], [-3.77, 2.216, -10.548], [-6.27, 2.156, -10.549], [-3.812, -2.192, -10.549], [-2.487, 4.361, -10.477], [-5.052, -0.028, -10.469], [-1.274, 2.206, -10.475], [-3.772, 0.728, -10.066], [-1.262, 0.721, -10.06], [-2.522, -1.45, -10.063], [-5.038, 2.906, -10.049], [-1.254, 5.083, -10.038], [-5.044, -1.457, -10.04], [-2.517, 2.914, -10.039], [-3.777, 0.733, -8.48], [-5.037, 2.908, -8.474], [-2.524, -1.457, -8.479], [-1.258, 0.724, -8.478], [-2.52, 2.905, -8.464], [-1.259, 5.092, -8.463], [-5.033, -1.455, -8.464], [-5.034, 1.456, -7.972], [-3.779, 3.63, -7.97], [-5.036, -2.908, -7.972], [-2.52, 1.453, -7.973], [-1.259, 3.634, -7.965], [-3.777, -0.725, -7.975], [-1.261, -0.728, -7.974], [-5.036, 1.453, -6.424], [-3.779, 3.635, -6.422], [-2.517, 1.453, -6.422], [-1.261, 3.635, -6.419], [-5.034, -2.91, -6.423], [-3.774, -0.726, -6.423], [-1.261, -0.727, -6.422], [-2.521, 4.36, -5.909], [-1.257, 2.179, -5.913], [-2.517, 0.0, -5.91], [-3.776, -2.18, -5.908], [-5.035, -0.001, -5.913], [-3.779, 2.179, -5.913], [-6.294, 2.18, -5.909], [-3.776, 2.18, -4.369], [-1.261, 2.18, -4.369], [-2.518, 4.361, -4.366], [-3.778, -2.178, -4.365], [-2.518, 0.002, -4.367], [-5.036, -0.002, -4.369], [0.0, -0.001, -4.365], [-5.038, -1.455, -3.855], [-1.259, 5.087, -3.855], [-3.779, 0.726, -3.855], [-5.035, 2.908, -3.857], [-1.258, 0.727, -3.854], [-2.518, 2.906, -3.855], [-2.518, -1.452, -3.855], [-5.036, -1.454, -2.313], [-1.259, 5.088, -2.313], [-3.777, 0.727, -2.313], [-5.036, 2.907, -2.313], [-1.259, 0.727, -2.313], [-2.518, 2.907, -2.313], [-2.518, -1.454, -2.313], [-3.777, -0.727, -1.799], [-5.036, 1.454, -1.799], [-2.518, 1.454, -1.799], [-3.777, 3.634, -1.799], [-5.036, -2.907, -1.799], [-1.259, 3.634, -1.799], [-1.259, -0.727, -1.799], [-3.777, -0.727, -0.257], [-5.036, 1.454, -0.257], [-2.518, 1.454, -0.257], [-3.777, 3.634, -0.257], [-5.036, -2.907, -0.257], [-1.259, 3.634, -0.257], [-1.259, -0.727, -0.257], [-2.518, 0.0, 0.257], [-3.777, 2.18, 0.257], [-1.259, 2.18, 0.257], [-2.518, 4.361, 0.257], [-3.777, -2.18, 0.257], [-5.036, 0.0, 0.257], [-1.259, 6.541, 0.257], [-2.518, 0.0, 1.799], [-3.777, 2.18, 1.799], [-1.259, 2.18, 1.799], [-2.518, 4.361, 1.799], [-3.777, -2.18, 1.799], [-5.036, 0.0, 1.799], [-1.259, 6.541, 1.799], [-1.259, 0.727, 2.313], [-2.518, 2.907, 2.313], [-5.036, -1.454, 2.313], [-1.259, 5.088, 2.313], [-2.518, -1.454, 2.313], [-3.777, 0.727, 2.313], [-5.036, 2.907, 2.313], [-1.26, 0.728, 3.855], [-2.515, 2.907, 3.855], [-5.031, -1.454, 3.855], [-1.259, 5.086, 3.856], [-2.518, -1.454, 3.855], [-3.776, 0.728, 3.855], [-5.038, 2.909, 3.855], [-1.26, -0.726, 4.366], [-2.518, 1.454, 4.37], [-3.774, -0.725, 4.369], [-1.254, 3.631, 4.368], [-5.038, -2.907, 4.37], [-3.776, 3.632, 4.363], [-5.035, 1.455, 4.367], [-2.518, 1.45, 5.914], [-3.776, -0.727, 5.912], [-1.257, -0.728, 5.91], [-1.259, 3.634, 5.912], [-3.776, 3.634, 5.906], [-5.034, -2.908, 5.914], [-5.035, 1.452, 5.911], [-1.259, 2.178, 6.422], [-3.774, -2.181, 6.423], [-2.518, 4.359, 6.422], [-1.259, 6.54, 6.423], [-2.516, -0.003, 6.424], [-5.035, -0.0, 6.423], [-3.775, 2.181, 6.42], [-3.773, -2.182, 7.968], [-1.26, 2.18, 7.974], [-6.292, 2.178, 7.971], [-2.518, 0.003, 7.975], [-5.037, 0.001, 7.971], [-2.514, 4.363, 7.97], [-3.775, 2.179, 7.971], [-5.037, -1.454, 8.462], [-2.513, -1.451, 8.464], [-5.033, 2.902, 8.466], [-1.258, 5.087, 8.475], [-2.514, 2.91, 8.479], [-1.257, 0.721, 8.478], [-3.781, 0.73, 8.48], [-5.028, -1.451, 10.038], [-5.039, 2.915, 10.04], [-2.518, -1.459, 10.038], [-1.253, 5.088, 10.05], [-3.774, 0.731, 10.062], [-1.264, 0.724, 10.064], [-2.51, 2.904, 10.062], [-5.02, -2.88, 10.469], [-3.762, -0.755, 10.476], [-3.805, 3.635, 10.477], [-5.059, 1.48, 10.55], [-1.263, -0.764, 10.547], [-1.222, 3.645, 10.55], [-2.518, 1.454, 10.581], [-4.242, 0.231, 12.412], [-0.587, 0.572, 12.412], [-2.72, 3.594, 12.415], [-3.765, -2.188, 14.126], [-1.255, 5.102, 14.305], [-2.495, 1.49, 14.297], [-2.16, -0.735, 15.836], [-0.727, 2.914, 15.83], [-4.636, 2.223, 15.831], [-4.175, 0.04, 17.385], [-2.921, 3.653, 17.417], [-0.435, 0.718, 17.394], [-2.506, 1.471, 18.972], [-1.143, 5.071, 18.98], [-3.864, -2.131, 18.963], [-0.832, 2.901, 20.56], [-4.574, 2.222, 20.551], [-2.086, -0.712, 20.528]]}}, {"contact_face": "(111)", "contact_strains_percent": [-0.0, -0.0], "area_angstrom2": 38.4, "formula": "C140Er15S12", "electron_barrier_eV": 4.44, "hole_barrier_eV": 0.86, "interface_energy_J_per_m2": 3.3, "k_mesh": [6, 6, 1], "largest_force_eV_per_angstrom": 0.343, "relaxation_settled": true, "thickest_mixed_layer_angstrom": 0.0, "contact_atoms": 27, "contact_atoms_over_3.6_angstrom_from_the_semiconductors": 21, "structure_from_the_learned_potential": {"lattice_angstrom": [[-1.259, 6.541, 0.0], [-5.035, -4.361, 0.0], [2.481, -0.006, 36.214]], "species": ["Er", "Er", "Er", "S", "S", "S", "Er", "Er", "Er", "C", "C", "C", "C", "C", "C", "C", "C", "C", "C", "C", "C", "C", "C", "C", "C", "C", "C", "C", "C", "C", "C", "C", "C", "C", "C", "C", "C", "C", "C", "C", "C", "C", "C", "C", "C", "C", "C", "C", "C", "C", "C", "C", "C", "C", "C", "C", "C", "C", "C", "C", "C", "C", "C", "C", "C", "C", "C", "C", "C", "C", "C", "C", "C", "C", "C", "C", "C", "C", "C", "C", "C", "C", "C", "C", "C", "C", "C", "C", "C", "C", "C", "C", "C", "C", "C", "C", "C", "C", "C", "C", "C", "C", "C", "C", "C", "C", "C", "C", "C", "C", "C", "C", "C", "C", "C", "C", "C", "C", "C", "C", "C", "C", "C", "C", "C", "C", "C", "C", "C", "C", "C", "C", "C", "C", "C", "C", "C", "C", "C", "C", "C", "C", "C", "C", "C", "C", "C", "C", "C", "Er", "Er", "Er", "S", "S", "S", "Er", "Er", "Er", "S", "S", "S", "Er", "Er", "Er", "S", "S", "S"], "cartesian_positions_angstrom": [[-4.612, 0.776, -15.902], [-0.786, 1.47, -15.904], [-3.353, 4.351, -15.9], [-2.499, 0.02, -14.294], [-1.235, 3.649, -14.27], [-5.02, 2.929, -14.145], [-2.769, 2.141, -12.48], [-1.789, 5.717, -12.482], [-4.202, -1.267, -12.466], [-2.521, -0.004, -10.594], [-2.531, 4.344, -10.56], [-1.242, 2.174, -10.555], [-5.049, 0.015, -10.554], [-3.801, 2.186, -10.473], [-3.778, -2.21, -10.471], [-5.013, -4.346, -10.468], [-2.524, -1.467, -10.064], [-3.786, 0.73, -10.067], [-1.25, 0.722, -10.066], [-2.517, 2.91, -10.051], [-1.258, 5.083, -10.048], [-5.043, -1.46, -10.048], [-5.034, 2.906, -10.009], [-2.515, -1.448, -8.471], [-3.776, 0.718, -8.473], [-1.268, 0.73, -8.472], [-2.51, 2.904, -8.47], [-1.269, 5.087, -8.466], [-5.042, -1.447, -8.466], [-5.034, 2.905, -8.452], [-2.52, 1.448, -7.965], [-5.038, -2.909, -7.964], [-1.267, -0.722, -7.965], [-1.261, 3.638, -7.957], [-3.773, 3.635, -7.962], [-5.037, 1.449, -7.96], [-3.777, -0.727, -7.964], [-5.044, -2.907, -6.418], [-2.524, 1.457, -6.418], [-5.04, 1.448, -6.417], [-1.265, 3.634, -6.414], [-1.262, -0.727, -6.418], [-3.779, 3.635, -6.418], [-3.78, -0.728, -6.416], [-3.784, 2.18, -5.907], [-3.78, -2.182, -5.902], [-0.003, -0.003, -5.904], [-2.524, 4.36, -5.902], [-1.264, 2.181, -5.902], [-5.041, -0.001, -5.905], [-2.52, 0.002, -5.905], [-3.777, 2.178, -4.366], [-3.776, -2.177, -4.362], [-1.263, 2.18, -4.364], [-2.515, 4.364, -4.365], [-5.034, -0.003, -4.368], [-0.001, 0.002, -4.363], [-2.517, 0.001, -4.368], [-5.039, -1.455, -3.852], [-1.256, 5.088, -3.853], [-3.775, 0.722, -3.851], [-5.036, 2.909, -3.853], [-1.262, 0.727, -3.852], [-2.519, 2.91, -3.852], [-2.515, -1.451, -3.854], [-5.036, -1.454, -2.313], [-1.259, 5.088, -2.313], [-3.777, 0.727, -2.313], [-5.036, 2.907, -2.313], [-1.259, 0.727, -2.313], [-2.518, 2.907, -2.313], [-2.518, -1.454, -2.313], [-3.777, -0.727, -1.799], [-5.036, 1.454, -1.799], [-2.518, 1.454, -1.799], [-3.777, 3.634, -1.799], [-5.036, -2.907, -1.799], [-1.259, 3.634, -1.799], [-1.259, -0.727, -1.799], [-3.777, -0.727, -0.257], [-5.036, 1.454, -0.257], [-2.518, 1.454, -0.257], [-3.777, 3.634, -0.257], [-5.036, -2.907, -0.257], [-1.259, 3.634, -0.257], [-1.259, -0.727, -0.257], [-2.518, 0.0, 0.257], [-3.777, 2.18, 0.257], [-1.259, 2.18, 0.257], [-2.518, 4.361, 0.257], [-3.777, -2.18, 0.257], [-5.036, 0.0, 0.257], [-1.259, 6.541, 0.257], [-2.518, 0.0, 1.799], [-3.777, 2.18, 1.799], [-1.259, 2.18, 1.799], [-2.518, 4.361, 1.799], [-3.777, -2.18, 1.799], [-5.036, 0.0, 1.799], [-1.259, 6.541, 1.799], [-1.259, 0.727, 2.313], [-2.518, 2.907, 2.313], [-5.036, -1.454, 2.313], [-1.259, 5.088, 2.313], [-2.518, -1.454, 2.313], [-3.777, 0.727, 2.313], [-5.036, 2.907, 2.313], [-1.263, 0.723, 3.859], [-2.52, 2.91, 3.851], [-5.047, -1.455, 3.853], [-1.262, 5.092, 3.855], [-2.522, -1.455, 3.852], [-3.78, 0.73, 3.848], [-5.037, 2.911, 3.852], [-1.268, -0.732, 4.368], [-3.78, 3.632, 4.366], [-5.034, 1.458, 4.368], [-2.523, 1.455, 4.364], [-5.037, -2.908, 4.364], [-3.782, -0.726, 4.362], [-1.266, 3.639, 4.367], [-1.264, -0.727, 5.905], [-5.04, 1.45, 5.912], [-3.782, 3.632, 5.909], [-2.521, 1.456, 5.91], [-3.781, -0.726, 5.907], [-5.033, -2.91, 5.906], [-1.267, 3.628, 5.912], [-6.3, 2.178, 6.392], [-3.776, 2.18, 6.418], [-5.038, -0.01, 6.412], [-2.526, -0.001, 6.408], [-3.776, -2.172, 6.414], [-1.259, 2.181, 6.42], [-2.529, 4.357, 6.414], [-5.035, -4.358, 7.944], [-5.033, 0.008, 7.99], [-2.519, -0.004, 7.989], [-3.784, 2.187, 8.007], [-3.793, -2.17, 7.993], [-2.514, 4.371, 8.003], [-1.259, 2.171, 8.008], [-1.263, 5.117, 8.414], [-1.234, 0.713, 8.416], [-5.058, 2.896, 8.412], [-3.796, 0.734, 8.495], [-5.041, -1.464, 8.503], [-2.51, -1.44, 8.496], [-2.517, 2.911, 8.543], [-2.263, 0.8, 10.42], [-0.823, 4.219, 10.435], [-3.263, -2.786, 10.434], [-0.018, 0.015, 12.097], [-3.791, -0.704, 12.218], [-2.538, 2.925, 12.236], [-0.422, 2.168, 13.848], [-1.678, -1.412, 13.852], [-4.246, 1.472, 13.853], [-0.859, 4.361, 15.446], [-2.126, 0.754, 15.445], [-3.36, -2.885, 15.445], [-3.792, -0.713, 17.082], [-0.016, 0.015, 17.064], [-2.535, 2.922, 17.098], [-1.69, -1.422, 18.723], [-4.228, 1.463, 18.721], [-0.425, 2.186, 18.721]]}, "structure_relaxed_in_r2scan": {"lattice_angstrom": [[-1.259, 6.541, 0.0], [-5.035, -4.361, 0.0], [2.456, 0.01, 35.894]], "species": ["Er", "Er", "Er", "S", "S", "S", "Er", "Er", "Er", "C", "C", "C", "C", "C", "C", "C", "C", "C", "C", "C", "C", "C", "C", "C", "C", "C", "C", "C", "C", "C", "C", "C", "C", "C", "C", "C", "C", "C", "C", "C", "C", "C", "C", "C", "C", "C", "C", "C", "C", "C", "C", "C", "C", "C", "C", "C", "C", "C", "C", "C", "C", "C", "C", "C", "C", "C", "C", "C", "C", "C", "C", "C", "C", "C", "C", "C", "C", "C", "C", "C", "C", "C", "C", "C", "C", "C", "C", "C", "C", "C", "C", "C", "C", "C", "C", "C", "C", "C", "C", "C", "C", "C", "C", "C", "C", "C", "C", "C", "C", "C", "C", "C", "C", "C", "C", "C", "C", "C", "C", "C", "C", "C", "C", "C", "C", "C", "C", "C", "C", "C", "C", "C", "C", "C", "C", "C", "C", "C", "C", "C", "C", "C", "C", "C", "C", "C", "C", "C", "C", "Er", "Er", "Er", "S", "S", "S", "Er", "Er", "Er", "S", "S", "S", "Er", "Er", "Er", "S", "S", "S"], "cartesian_positions_angstrom": [[-4.637, 0.785, -15.82], [-0.758, 1.463, -15.815], [-3.378, 4.346, -15.824], [-2.492, 0.029, -14.299], [-1.246, 3.645, -14.273], [-5.015, 2.913, -14.114], [-2.717, 2.127, -12.413], [-1.846, 5.672, -12.412], [-4.217, -1.209, -12.406], [-2.523, 0.004, -10.593], [-2.542, 4.336, -10.554], [-1.231, 2.18, -10.555], [-5.052, 0.032, -10.558], [-3.808, 2.181, -10.477], [-3.766, -2.203, -10.475], [-5.022, -4.334, -10.474], [-2.52, -1.457, -10.063], [-3.79, 0.731, -10.066], [-1.255, 0.733, -10.068], [-2.521, 2.906, -10.05], [-1.264, 5.089, -10.058], [-5.04, -1.45, -10.056], [-5.039, 2.909, -10.049], [-2.514, -1.446, -8.478], [-3.773, 0.724, -8.48], [-1.263, 0.726, -8.481], [-2.515, 2.903, -8.47], [-1.271, 5.083, -8.474], [-5.031, -1.443, -8.478], [-5.038, 2.908, -8.463], [-2.519, 1.451, -7.972], [-5.036, -2.902, -7.976], [-1.264, -0.724, -7.972], [-1.259, 3.628, -7.971], [-3.779, 3.636, -7.973], [-5.035, 1.452, -7.976], [-3.773, -0.722, -7.972], [-5.034, -2.902, -6.428], [-2.522, 1.448, -6.421], [-5.035, 1.454, -6.426], [-1.257, 3.634, -6.42], [-1.264, -0.726, -6.428], [-3.774, 3.633, -6.423], [-3.771, -0.723, -6.425], [-3.777, 2.18, -5.914], [-3.773, -2.176, -5.917], [-0.005, 0.0, -5.92], [-2.518, 4.362, -5.91], [-1.261, 2.175, -5.917], [-5.03, 0.0, -5.911], [-2.516, -0.003, -5.917], [-3.774, 2.185, -4.369], [-3.779, -2.184, -4.37], [-1.257, 2.18, -4.374], [-2.517, 4.361, -4.365], [-5.036, 0.002, -4.365], [0.001, 0.002, -4.375], [-2.52, -0.005, -4.377], [-5.036, -1.452, -3.857], [-1.258, 5.092, -3.856], [-3.775, 0.729, -3.859], [-5.037, 2.904, -3.856], [-1.26, 0.724, -3.857], [-2.513, 2.906, -3.855], [-2.52, -1.458, -3.855], [-5.036, -1.454, -2.313], [-1.259, 5.088, -2.313], [-3.777, 0.727, -2.313], [-5.036, 2.907, -2.313], [-1.259, 0.727, -2.313], [-2.518, 2.907, -2.313], [-2.518, -1.454, -2.313], [-3.777, -0.727, -1.799], [-5.036, 1.454, -1.799], [-2.518, 1.454, -1.799], [-3.777, 3.634, -1.799], [-5.036, -2.907, -1.799], [-1.259, 3.634, -1.799], [-1.259, -0.727, -1.799], [-3.777, -0.727, -0.257], [-5.036, 1.454, -0.257], [-2.518, 1.454, -0.257], [-3.777, 3.634, -0.257], [-5.036, -2.907, -0.257], [-1.259, 3.634, -0.257], [-1.259, -0.727, -0.257], [-2.518, 0.0, 0.257], [-3.777, 2.18, 0.257], [-1.259, 2.18, 0.257], [-2.518, 4.361, 0.257], [-3.777, -2.18, 0.257], [-5.036, 0.0, 0.257], [-1.259, 6.541, 0.257], [-2.518, 0.0, 1.799], [-3.777, 2.18, 1.799], [-1.259, 2.18, 1.799], [-2.518, 4.361, 1.799], [-3.777, -2.18, 1.799], [-5.036, 0.0, 1.799], [-1.259, 6.541, 1.799], [-1.259, 0.727, 2.313], [-2.518, 2.907, 2.313], [-5.036, -1.454, 2.313], [-1.259, 5.088, 2.313], [-2.518, -1.454, 2.313], [-3.777, 0.727, 2.313], [-5.036, 2.907, 2.313], [-1.259, 0.728, 3.864], [-2.515, 2.907, 3.86], [-5.036, -1.451, 3.863], [-1.259, 5.09, 3.864], [-2.519, -1.454, 3.861], [-3.777, 0.726, 3.859], [-5.035, 2.905, 3.86], [-1.263, -0.726, 4.375], [-3.775, 3.631, 4.366], [-5.032, 1.448, 4.374], [-2.522, 1.456, 4.367], [-5.033, -2.907, 4.372], [-3.777, -0.725, 4.371], [-1.261, 3.634, 4.37], [-1.262, -0.727, 5.923], [-5.034, 1.456, 5.918], [-3.772, 3.632, 5.918], [-2.517, 1.453, 5.92], [-3.772, -0.725, 5.918], [-5.036, -2.902, 5.92], [-1.261, 3.637, 5.92], [-6.295, 2.183, 6.407], [-3.775, 2.177, 6.428], [-5.033, -0.007, 6.414], [-2.524, 0.003, 6.417], [-3.771, -2.175, 6.414], [-1.26, 2.187, 6.429], [-2.521, 4.358, 6.43], [-5.034, -4.353, 7.999], [-5.029, 0.004, 7.997], [-2.522, 0.002, 7.998], [-3.781, 2.182, 8.015], [-3.772, -2.173, 8.002], [-2.514, 4.375, 8.016], [-1.253, 2.179, 8.018], [-1.265, 5.119, 8.426], [-1.234, 0.727, 8.429], [-5.049, 2.891, 8.427], [-3.803, 0.736, 8.507], [-5.021, -1.478, 8.503], [-2.5, -1.425, 8.508], [-2.518, 2.912, 8.549], [-2.322, 0.807, 10.364], [-0.809, 4.137, 10.361], [-3.198, -2.747, 10.369], [-0.019, 0.02, 12.083], [-3.784, -0.71, 12.239], [-2.54, 2.907, 12.263], [-0.394, 2.151, 13.785], [-1.653, -1.41, 13.791], [-4.27, 1.471, 13.783], [-0.848, 4.348, 15.355], [-2.124, 0.756, 15.35], [-3.349, -2.885, 15.344], [-3.802, -0.707, 16.936], [-0.002, 0.009, 16.928], [-2.572, 2.934, 16.944], [-1.725, -1.404, 18.513], [-4.26, 1.469, 18.524], [-0.448, 2.189, 18.517]]}}], "notes_on_the_results": {"notes": ["the relaxation of cell 1 stopped before it had settled, so those values aren't a fully relaxed interface's", "the search could add or remove atoms at the chemical potentials given, as if from a reservoir, and the interface energy includes what that gained; had the two crystals been their only source, with pure elements left over, the same cells would give 4.65 J/m², or less if those elements reacted in turn"]}, "run_times": ["structure search with the learned potential PET-MAD, 3 runs (167 to 216 atoms): 1,181 to 2,250 s each on 16 vCPUs (AMD EPYC).", "r²SCAN relaxation in our DFT code, 3 runs (167 to 216 atoms): 207 to 494 s each on 16 vCPUs (AMD EPYC, Intel Xeon).", "r²SCAN single point in our DFT code (216 atoms): 601 s on 16 vCPUs (AMD EPYC).", "r²SCAN single point in our DFT code, 2 runs (167 to 181 atoms): 232 to 297 s each on 16 vCPUs (AMD EPYC, Intel Xeon)."]}